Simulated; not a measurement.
{"formula": "ZrPt4In", "space_group": "Cmcm", "property": "plasma frequency and Fermi velocity", "method": {"name": "r²SCAN", "program": "The DFT code and BoltzTraP2 26.3.1", "known_error": "In our tests on 28 metals, its plasma frequencies missed the measured ones by 13% in the median and were mostly too high, most of all in the magnets Fe and FeSn, at 1.7 and 2.6 times the measured."}, "notes": ["BoltzTraP2 interpolated the bands from 468 irreducible k-points. The sums over the Fermi surface are at 300 K, without spin–orbit coupling. The plasma frequency is Drude's, unscreened. All electrons are taken to have one mean free path λ, which isn't calculated. Correlations that make electrons heavier are left out."], "values": {"plasma_frequency_eV": 3.54, "rms_fermi_velocity_1e5_m_per_s": 5.41, "resistivity_times_mean_free_path_1e-16_ohm_m2": 23.8, "lowest_plasma_frequency_eV": 2.69, "highest_plasma_frequency_eV": 4.25, "resistivity_times_mean_free_path_along_best_axis_1e-16_ohm_m2": 17.7, "resistivity_times_mean_free_path_along_worst_axis_1e-16_ohm_m2": 39.2}, "structure": {"cell": {"a": 4.018, "b": 18.914, "c": 5.601}, "sites": [["Zr", "4c", 0, 0.4198, 0.25], ["Pt", "4a", 0, 0, 0], ["Pt", "4c", 0, 0.5721, 0.25], ["Pt", "8f", 0, 0.1495, 0.0029], ["In", "4c", 0, 0.7285, 0.25]], "relaxed_in": "r²SCAN", "starting_structure": "a calculated one from the Alexandria database"}, "ground_state": {"method": "r²SCAN", "program": "dft", "energy_above_hull_meV_per_atom": 58, "magnetic_order": "none"}, "notes_on_the_results": {"notes": ["The plasma frequency is 4.25 eV along b, 3.50 along a and 2.69 along c, with a root mean square of 3.54. On their own k-mesh, these sums have 0.29 states per eV and atom at the Fermi level.", "The resistivity times λ is 17.7 × 10⁻¹⁶ Ω m² along b, 22.9 along a and 39.2 along c, with a harmonic mean of 23.8."]}, "run_times": {"this_property": ["r²SCAN single point with band energies, 5 runs (12 atoms, 240 k-points): from 13 s (bands at 81 k-points) to 46 s (bands at 320 k-points) on 16 vCPUs, summing to 2.0 min.", "BoltzTraP2, band interpolation and Boltzmann transport, 3 runs (12 atoms): from 6 s (6 bands, 81 irreducible k-points) to 6 s (6 bands, 468 irreducible k-points) on 4 vCPUs (Intel Xeon), summing to 18 s.", "Together these used 33 vCPU-minutes."]}}